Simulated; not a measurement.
{"formula": "Ti4AlC2P", "space_group": "P-6m2", "property": "electric field gradients and quadrupole couplings", "method": {"name": "r²SCAN", "program": "dft", "known_error": "In our tests on 74 crystals, 83 quadrupole couplings of various elements lay typically 10% from the measured ones, and within 25% four times in five, though small ones can be far off."}, "notes": ["The gradients are for atoms at rest. Vzz is the tensor's principal value of largest size. A coupling is the size of eQVzz/h, for the isotope's tabulated quadrupole moment Q (Stone, IAEA, INDC(NDS)-0833, 2021). A site's number counts its element's sites in the structure's order."], "caution": "Some of these results are doubtful; see the notes after them.", "values": {"sites": {"Ti1": {"Vzz_1e21_V_per_m2": -0.33, "asymmetry": 0.0, "isotope": "49Ti", "quadrupole_coupling_size_MHz": 1.97, "highest_NQR_line_MHz": 0.423}, "Ti2": {"Vzz_1e21_V_per_m2": 1.9, "asymmetry": 0.0, "isotope": "49Ti", "quadrupole_coupling_size_MHz": 11.3, "highest_NQR_line_MHz": 2.43}, "Al": {"Vzz_1e21_V_per_m2": -4.62, "asymmetry": 0.0, "Vzz_axis": "along c", "isotope": "27Al", "quadrupole_coupling_size_MHz": 16.4, "highest_NQR_line_MHz": 4.91}, "C": {"Vzz_1e21_V_per_m2": 0.27, "asymmetry": 0.0}, "P": {"Vzz_1e21_V_per_m2": -3.74, "asymmetry": 0.0}}}, "structure": {"cell": {"a": 3.117, "c": 12.607}, "sites": [["Ti", "2g", 0, 0, 0.3621], ["Ti", "2h", "1/3", "2/3", 0.1792], ["Al", "1a", 0, 0, 0], ["C", "2i", "2/3", "1/3", 0.2682], ["P", "1d", "1/3", "2/3", 0.5]], "relaxed_in": "r²SCAN", "starting_structure": "a calculated one from the Open Quantum Materials Database"}, "ground_state": {"method": "r²SCAN", "program": "dft", "energy_above_hull_meV_per_atom": 62, "magnetic_order": "none"}, "notes_on_the_results": {"notes": ["By Löwdin's projections, Al's p orbital along the axis of Vzz holds 1.06 electrons, and the two across it 0.68 each on average. These counts move charge from anions to cations, so they compare only between sites with like neighbours, and to about 0.03 electron. In our tests such counts followed large changes of a gradient, but not always those of about 10%.", "At Ti1, Ti2, C and P, a coarser mesh of k-points may change the gradient by up to a quarter, or by 0.04 × 10²¹ V/m² where it is small."]}, "run_times": {"this_property": ["r²SCAN single point with electric field gradients (8 atoms, 4,732 k-points): 12 s on 16 vCPUs (AMD EPYC).", "r²SCAN single point with electric field gradients (8 atoms, 2,000 k-points): 19 s on 4 vCPUs (AMD EPYC).", "r²SCAN single point (8 atoms, 1,024 k-points): 20 s on 4 vCPUs (AMD EPYC).", "Together these used 5.8 vCPU-minutes."]}}